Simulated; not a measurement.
{"formula": "Mg5Si2O8F2", "space_group": "P2_1/c", "property": "electric field gradients and quadrupole couplings", "method": {"name": "r²SCAN", "program": "dft", "known_error": "In our tests on 74 crystals, 83 quadrupole couplings of various elements lay typically 10% from the measured ones, and within 25% four times in five, though small ones can be far off."}, "notes": ["The gradients are for atoms at rest. Vzz is the tensor's principal value of largest size. A coupling is the size of eQVzz/h, for the isotope's tabulated quadrupole moment Q (Stone, IAEA, INDC(NDS)-0833, 2021). A site's number counts its element's sites in the structure's order.", "The remaining notes are on the crystal's structure and ground state.", "The gap in r²SCAN is typically 20 to 30% too narrow, by our tests."], "values": {"sites": {"Mg1": {"Vzz_1e21_V_per_m2": -1.01, "asymmetry": 0.39, "Vzz_axis": "at 32° to its shortest bond (to O)", "isotope": "25Mg", "quadrupole_coupling_size_MHz": 4.85, "highest_NQR_line_MHz": 1.42}, "Mg2": {"Vzz_1e21_V_per_m2": 0.83, "asymmetry": 0.22, "Vzz_axis": "at 12° to its shortest bond (to F)", "isotope": "25Mg", "quadrupole_coupling_size_MHz": 4.0, "highest_NQR_line_MHz": 1.19}, "Mg3": {"Vzz_1e21_V_per_m2": -0.87, "asymmetry": 0.59, "Vzz_axis": "towards a neighbouring O", "isotope": "25Mg", "quadrupole_coupling_size_MHz": 4.21, "highest_NQR_line_MHz": 1.19}, "Si": {"Vzz_1e21_V_per_m2": -1.91, "asymmetry": 0.22}, "O1": {"Vzz_1e21_V_per_m2": 4.03, "asymmetry": 0.09, "isotope": "17O", "quadrupole_coupling_size_MHz": 2.5, "highest_NQR_line_MHz": 0.748}, "O2": {"Vzz_1e21_V_per_m2": 4.58, "asymmetry": 0.06, "isotope": "17O", "quadrupole_coupling_size_MHz": 2.83, "highest_NQR_line_MHz": 0.849}, "O3": {"Vzz_1e21_V_per_m2": 4.01, "asymmetry": 0.33, "isotope": "17O", "quadrupole_coupling_size_MHz": 2.48, "highest_NQR_line_MHz": 0.729}, "O4": {"Vzz_1e21_V_per_m2": 4.06, "asymmetry": 0.24, "isotope": "17O", "quadrupole_coupling_size_MHz": 2.51, "highest_NQR_line_MHz": 0.746}, "F": {"Vzz_1e21_V_per_m2": -4.7, "asymmetry": 0.7}}}, "structure": {"cell": {"a": 7.784, "b": 4.726, "c": 10.232, "beta": 109.22}, "sites": [["Mg", "2a", 0, 0, 0], ["Mg", "4e", 0.1983, 0.0077, 0.3282], ["Mg", "4e", 0.4202, 0.0077, 0.1128], ["Si", "4e", 0.2041, 0.5768, 0.1443], ["O", "4e", 0.026, 0.725, 0.1678], ["O", "4e", 0.2066, 0.2353, 0.1453], ["O", "4e", 0.2079, 0.7218, 0.9991], ["O", "4e", 0.3762, 0.731, 0.2604], ["F", "4e", 0.3944, 0.2235, 0.9399]], "relaxed_in": "r²SCAN", "starting_structure": "a measured one from the Crystallography Open Database"}, "ground_state": {"method": "r²SCAN", "program": "dft", "energy_above_hull_meV_per_atom": 0, "magnetic_order": "none"}, "run_times": {"this_property": ["r²SCAN single point with electric field gradients (34 atoms, 120 k-points): 15 s on 16 vCPUs (AMD EPYC)."]}}